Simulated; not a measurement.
{"formula": "ScFe4P2", "space_group": "P4_2/mnm", "property": "pair of antisites", "of": {"defect": "Fe and Sc on each other's sites", "charge": 0}, "method": {"name": "r²SCAN supercell, relaxed in a fixed cell", "program": "dft", "known_error": "It wasn't checked against measurement; in our tests larger cells changed it by up to 0.52 eV, and may change it by more where the two atoms aren't neighbours or leave their sites."}, "notes": ["Two nearby atoms of unlike elements, from among Fe and Sc, were exchanged in a ferromagnetic supercell of 56 atoms that repeats every 10.1 Å, and all atoms were relaxed in the fixed cell.", "The remaining notes are on the crystal's structure and ground state.", "r²SCAN puts the magnetic metals Cr, Fe and Co too low in energy beside many of their compounds, so one that has been made can seem unstable, most of all where that element is among its competing phases.", "r²SCAN can give a metal moments that are too large, or that the real one lacks, and can choose the wrong order."], "structure": {"cell": {"a": 7.197, "c": 3.529}, "sites": [["Sc", "2a", 0, 0, 0], ["Fe", "8i", 0.1611, 0.5863, 0], ["P", "4f", 0.2914, 0.2914, 0]], "relaxed_in": "r²SCAN", "starting_structure": "a calculated one from the Materials Project"}, "values": {"energy_to_exchange_two_nearby_atoms_eV": 3.37}, "ground_state": {"method": "r²SCAN", "program": "dft", "energy_above_hull_meV_per_atom": 19, "magnetic_order": "ferromagnetic"}, "notes_on_the_results": {"notes": ["The cheapest pair is Fe–Sc (3.07 Å), whose exchange takes 3.37 eV.", "The mean distance to the atoms that were nearest to each site goes from 2.47 to 2.64 Å with Sc on Fe's site (5 Fe and 3 P, which end at 2.48 to 2.83 Å) and from 2.97 to 3.00 Å with Fe on Sc's site (1 Sc, 7 Fe and 6 P, which end at 2.47 to 3.67 Å). Those atoms are each site's nearest before the swap, and needn't be so afterwards. The distances that shorten by 0.4 Å or more, to under 3.6 Å, are 1 Fe–Fe from 3.07 to 2.55 Å, 1 Fe–P from 3.37 to 2.82 Å and 1 P–Sc from 4.04 to 3.56 Å.", "The exchanged atoms' moments: Fe +3.1 μB, against +2.6 on its own site. Each is counted in a sphere whose size follows the atom's shortest bond, so part of a change can come from that. It changes the crystal's net moment by −1.24 μB.", "A learned potential (PET-OMat) gave DFT its first guesses, and found no other low minimum by pushing the atoms around this pair, leaving aside any in which it goes back. Also relaxed: Fe–Sc (3.20 Å), 0.34 eV higher. That comparison is only on the relaxation's coarser k-points."]}, "run_times": {"this_property": ["The learned potential PET-OMat, relaxations of a supercell with an antisite pair (56 atoms, 2 defect positions): 41 s on 16 vCPUs (AMD EPYC).", "r²SCAN relaxation in a fixed cell, 3 runs (56 atoms, 3×3×3 k-mesh, spin-polarised): from 1.7 min (5 steps) to 5.8 min (10 steps) on 16 vCPUs, summing to 13 min.", "r²SCAN single point, 8 runs (spin-polarised): from 26 s (14 atoms, 768 k-points) to 20 min (56 atoms, 192 k-points) on 16 vCPUs, summing to 37 min.", "r²SCAN single point (14 atoms, 108 k-points, spin-polarised): 16 s on 4 vCPUs (Intel Xeon).", "Together these used 14 vCPU-hours.", "Its runs, timed or not, include those on the perfect crystal."]}}